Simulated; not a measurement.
{"formula": "FeV(PO4)2(OH)2", "space_group": "P-1", "property": "refractive index and optical absorption", "method": {"name": "r²SCAN+U by independent particles, moved to HSE06's gap, without excitons, local fields, phonons or spin–orbit coupling", "program": "dft", "known_error": "We have no test on magnets, and in our tests on 54 other crystals with direct gaps over 1.2 eV, it missed the refractive index measured below the gap by 3% on average."}, "notes": ["In a magnet one shift for all transitions is crude, and those within an ion's own shell, which colour many such crystals, are missing.", "The onsets share the error of HSE06's gap. In our tests on 44 magnetic insulators of 3d metals, HSE06 missed the measured gap, mostly an edge of absorption, by 0.7 eV on average, and was usually too wide.", "The remaining notes are on the crystal's structure and ground state.", "In our tests on oxides, the gap in r²SCAN with a U missed measured ones by 0.5 eV on average, and was about as often too wide as too narrow.", "r²SCAN+U can choose the wrong magnetic order, or give one to a crystal that really has none."], "structure": {"cell": {"a": 5.022, "b": 5.117, "c": 7.192, "alpha": 109.74, "beta": 107.94, "gamma": 93.28}, "sites": [["Fe", "1a", 0, 0, 0], ["V", "1f", 0.5, 0, 0.5], ["H", "2i", 0.4682, 0.844, 0.7783], ["P", "2i", 0.1364, 0.3865, 0.7503], ["O", "2i", 0.1561, 0.704, 0.8169], ["O", "2i", 0.1672, 0.7646, 0.4138], ["O", "2i", 0.1879, 0.2822, 0.9297], ["O", "2i", 0.3463, 0.3056, 0.633], ["O", "2i", 0.3724, 0.0706, 0.2475]], "relaxed_in": "r²SCAN+U (U = 2.5 eV on Fe and 1 eV on V)", "starting_structure": "a calculated one from the Alexandria database"}, "values": {"refractive_index_at_long_wavelengths": 2.14, "electronic_permittivity": 4.56, "refractive_index_at_589_nm": 2.33, "refractive_index_at_589_nm_by_polarisation": {"at 13° from b": 2.16, "at 25° from c": 2.28, "at 30° from a": 2.53}, "birefringence_at_long_wavelengths": 0.245, "birefringence_at_589_nm": 0.372, "abbe_number": 6.0, "onset_of_direct_absorption_at_1_per_μm_eV": 2.88, "onset_above_band_gap_eV": 0.12, "onset_of_direct_absorption_at_10_per_μm_eV": 3.01, "direct_absorption_at_589_nm_per_μm": 0, "efficiency_of_an_ideal_solar_cell_0.5_μm_thick_by_direct_absorption_percent": 5.9}, "ground_state": {"method": "r²SCAN+U", "program": "dft", "energy_above_hull_meV_per_atom": 33, "magnetic_order": "antiferromagnetic"}, "notes_on_the_results": {"notes": ["Every transition is moved up by 1.03 eV, which makes the least direct gap 2.83 eV, as in HSE06. The band gap in HSE06 is 2.76 eV, and without phonons nothing is absorbed between the two.", "The transition across r²SCAN+U's least direct gap is forbidden or nearly so: its Kane energy 2|p|²/m is under 0.01 eV. The first transition at that point whose mean Kane energy is 1 eV or more lies 0.71 eV higher.", "Some polarisation reaches 1 per μm at 2.86 eV, and at 2.95 eV all of them do, a spread of 0.09 eV. The first polarisation lies at 12° from a and the last at 27° from c, 83° apart.", "Up to 10 eV, the mean ε₂, smoothed by 0.1 eV, has peaks of 6.3 at 3.6 eV and 2.0 at 7.6 eV.", "Sunlight (AM1.5G) offers 3.4 mA/cm² above the band gap of 2.76 eV, of which a film 500 nm thick on a mirror, with no reflection at its front, absorbs 2.6 by direct transitions. With only the radiative loss of a perfect absorber with that gap, a film's efficiency would be 5.9%."]}, "run_times": {"this_property": ["HSE06 single point with band energies (32 atoms, 3×3×3 k-mesh, bands at 9 k-points, spin-polarised): 1.9 min on 16 vCPUs (Intel Xeon).", "r²SCAN+U single point with independent-particle optics (32 atoms, 140 k-points, 200 bands, k·p interpolation between the k-points, spin-polarised): 4.6 min on 16 vCPUs (Intel Xeon).", "r²SCAN+U single point with independent-particle optics (32 atoms, 140 k-points, 1 k-point for the optics, 62 empty bands, spin-polarised): 68 s on 16 vCPUs (Intel Xeon).", "Together these used 2.0 vCPU-hours."]}}